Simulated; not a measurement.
{"formula": "Na2Ga2GeS6", "space_group": "Fdd2", "property": "relaxed structure and ground state", "method": {"name": "SCAN", "program": "VASP 6.6.1", "in_general": "The crystal is relaxed with density functional theory in VASP, a plane-wave PAW code, using SCAN, a meta-GGA functional, with spin. DFT starts from a learned potential's guess (PET-MAD or PET-OMat) where that lies near the starting structure, and from the starting structure too where the guess goes far. A few collinear magnetic orders are tried wherever a moment survives, and the relaxation keeps the starting symmetry unless such an order lowers it. All this is at 0 K, for perfectly ordered crystals, without zero-point energy, spin–orbit coupling, a Hubbard U or long-range dispersion forces. VASP gives the energies, forces and stresses, and our own optimiser moves the atoms and the cell, with the stress corrected for the finite cutoff."}, "values": {"volume_Å3_per_atom": 23.48, "density_g_per_cm3": 2.9, "formation_energy_eV_per_atom": -0.944, "band_gap_eV": 3.16, "least_direct_gap_eV": 3.16, "magnetic_order": "none"}, "structure": {"cell": {"a": 12.597, "b": 22.6, "c": 7.257}, "sites": [["Na", "16b", 0.0819, 0.2041, 0], ["Ga", "16b", 0.1097, 0.117, 0.5403], ["Ge", "8a", 0, 0, 0.2526], ["S", "16b", 0.0499, 0.4245, 0.5792], ["S", "16b", 0.0633, 0.361, 0.0728], ["S", "16b", 0.1108, 0.2732, 0.6771]], "relaxed_in": "SCAN", "starting_structure": "a measured one from the Crystallography Open Database", "before_relaxation": {"space_group": "Fdd2", "cell": {"a": 12.405, "b": 22.73, "c": 7.274}, "sites": [["Na", "16b", 0.0814, 0.2052, 0], ["Ga", "16b", 0.1151, 0.1153, 0.5307], ["Ge", "8a", 0, 0, 0.259], ["S", "16b", 0.0478, 0.4241, 0.5792], ["S", "16b", 0.0608, 0.3635, 0.0667], ["S", "16b", 0.1069, 0.2725, 0.6837]]}}, "measured": ["Measured at an unlisted temperature: a = 12.405 Å, b = 22.730 Å and c = 7.274 Å (Yohannan and Vidyasagar, Journal of Solid State Chemistry, 2016; COD 1561497). The relaxed volume is 0.7% larger. In the measured cell, the relaxed fractional coordinates put every atom within 0.10 Å of its measured place."], "notes_on_the_results": {"notes": ["Relaxed Na₂Ga₂GeS₆: space group Fdd2, 22 atoms in the primitive cell, 23.48 Å³ per atom, 2.90 g/cm³", "Neighbours: Na has 6 S (4 at 2.79 to 2.89 and 2 at 3.40 to 3.59 Å) [1 more S at 3.89 Å]. Ga has 4 S at 2.25 to 2.31 Å [GaS₄ tetrahedron, angles 101 to 115°]. Ge has 4 S (2 at 2.21 and 2 at 2.23 Å) [GeS₄ tetrahedron]. S1 has 1 Ge at 2.21 Å, 1 Ga at 2.31 Å (Ge–S–Ga 101°) and 2 Na at 2.89 and 3.40 Å. S2 has 2 Ga at 2.25 and 2.27 Å (108° apart) and 2 Na at 2.80 and 3.59 Å. S3 has 1 Ge at 2.23 Å, 1 Ga at 2.30 Å (Ge–S–Ga 107°) and 2 Na at 2.79 and 2.84 Å. The shortest Ga–Ge distance is 3.50 Å, Ga–Ga 3.65 Å and Na–Ga 3.85 Å.", "Formation energy: −0.944 eV per atom, from bcc Na (space group Im-3m), α-Ga (space group Cmce), Ge (space group Fd-3m) and orthorhombic S₈ (space group Fddd).", "Magnetism: no moments survive from a start with parallel spins.", "Band gap (SCAN): 3.16 eV, direct, at Γ."]}, "run_times": {"this_calculation": ["VASP, SCAN single point, 2 runs (22 atoms): 13 min (48 k-points) and 69 min (15 k-points, spin-polarised, light settings) on 16 vCPUs.", "The learned potential PET-OMat, finite-difference Hessian to precondition DFT's relaxation (22 atoms): 12 s on 4 vCPUs (AMD EPYC).", "VASP, SCAN relaxation (22 atoms, 15 k-points, 7 steps): 41 min on 16 vCPUs (AMD EPYC).", "VASP, SCAN single point with band energies (22 atoms, 20 k-points, bands at 31 k-points): 17 min on 16 vCPUs (AMD EPYC).", "Together these used 37 vCPU-hours."]}}